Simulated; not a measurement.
{"formula": "BiMnS2Cl", "space_group": "Pnma", "property": "lattice thermal conductivity", "of": {"temperature_K": 600}, "method": {"name": "the phonons' Boltzmann equation with three-phonon, four-phonon and isotope scattering but none by spins, and wave-like tunnelling between branches, on forces from r²SCAN", "program": "The DFT code, phono3py 4.13 and FourPhonon 1.3, with our own scripts for the force constants", "known_error": "In our tests near 300 K, some in PBEsol, crystals that were too anharmonic for this method or had imaginary modes came out at 0.3 to 4 times the measured value."}, "notes": ["Wavevectors q are in the reciprocal axes of the conventional cell.", "The vibrations are calculated without spin–orbit coupling, which can shift them with such heavy atoms.", "The remaining notes are on the crystal's structure and ground state.", "Without spin–orbit coupling, the gap in r²SCAN of a compound of Pb, Bi or Po can be far wider than the real one, as it is in PbTe and Bi₂Te₃.", "With spin–orbit coupling a gap in r²SCAN is usually too narrow, so it needn't be nearer the real one than the gap without.", "r²SCAN can choose the wrong magnetic order, or give one to a crystal that really has none."], "caution": "Some of these results are doubtful; see the notes after them.", "structure": {"cell": {"a": 9.417, "b": 3.889, "c": 12.356}, "sites": [["Bi", "4c", 0.1997, 0.25, 0.0316], ["Mn", "4c", 0.4988, 0.25, 0.7589], ["S", "4c", 0.252, 0.25, 0.6782], ["S", "4c", 0.447, 0.25, 0.3835], ["Cl", "4c", 0.0612, 0.25, 0.3858]], "relaxed_in": "r²SCAN", "starting_structure": "a measured one from the Crystallography Open Database"}, "values": {"conductivity_W_per_m_K": null}, "ground_state": {"method": "r²SCAN", "program": "dft", "energy_above_hull_meV_per_atom": 0, "magnetic_order": "antiferromagnetic"}, "notes_on_the_results": {"notes": ["The conductivity isn't settled, since at 600 K the calculated widths of its phonons are on average 10.9% of their frequencies, and we trust this perturbation theory only up to 8%. The fitted force constants give no imaginary phonon.", "The solution itself came to 0.79 W/(m K), as a mean over directions. That and the figures below may be far off, and count as no values. In our tests, crystals that were too anharmonic mostly came out at 0.4 to 0.9 times their measured conductivities, but CuI at 4 times. The force constants were fitted to the forces in 36 randomly displaced supercells, with Born charges found by perturbation theory with PBEsol+U, on the crystal as relaxed in that, with a U of 3.9 eV on Mn.", "By direction, the solution came to 0.71 W/(m K) along a, 1.10 along b and 0.56 along c.", "The forces are those of the antiferromagnetic state that was calculated, at 0 K. Its spins then have less symmetry than the crystal, so the fit averages the force constants over their domains, and misses the harmonic forces by 0.4%. Heat that the spins carry is left out, and so is their scattering of phonons. That scattering would lower the lattice's part, above all where the spins are disordered. In our test at 300 K, MnF₂, MnO and MnTe, and NiO and Fe₂O₃ with a U, came out at 0.7 to 1.4 times their measured conductivities, but Cr₂O₃ at 3.4 times.", "The heat capacity is 1.80 MJ/(m³ K). In displacements as large as classical thermal motion's, the cubic forces are 26% of the harmonic ones. The strongest bonds set that figure, which says little of a loosely held atom. Over all the modes, most of which carry little heat, the phonons' widths are on average 10.9% of their frequencies. Four-phonon collisions make 16% of the scattering of those that carry the heat.", "Half of the heat is carried by phonons below 31 cm⁻¹, and nine tenths below 116, in a spectrum that reaches 316. Half is carried by free paths of over 11 nm, in modes that hold 0.61% of the heat capacity. Half is carried by phonons that are faster than 1.7 km/s, and half by those that live longer than 5.5 ps. These medians follow whichever modes still carry the heat, so more scattering can raise them.", "By frequency, in steps of 20 cm⁻¹ from zero, the shares of the heat are 26, 35, 14, 7, 6, 3, 2, 1 and 2%, with 5% above 180. By branch, counted from the lowest at each wavevector, the first 6 carry 26, 17, 17, 3, 2 and 2%, and the other 54 together 32%.", "These are the 8 modes with the largest shares of the heat on this mesh of 325 wavevectors, each with its number of equivalent wavevectors, its frequency, speed and lifetime, and their joint share: branch 3 at q = (0, 0, 1/5), ×2, 17 cm⁻¹, 3.0 km/s, 26 ps, 3.8%; branch 1 at q = (0, 1/13, 0), ×2, 13 cm⁻¹, 2.1 km/s, 42 ps, 3.7%; branch 1 at q = (1/5, 0, 0), ×2, 15 cm⁻¹, 1.9 km/s, 45 ps, 3.6%; branch 3 at q = (0, 1/13, 0), ×2, 26 cm⁻¹, 3.8 km/s, 10.0 ps, 3.0%; branch 2 at q = (0, 1/13, 1/5), ×4, 17 cm⁻¹, 2.0 km/s, 22 ps, 2.9%; branch 1 at q = (0, 1/13, 1/5), ×4, 17 cm⁻¹, 1.9 km/s, 22 ps, 2.8%; branch 1 at q = (0, 0, 1/5), ×2, 11 cm⁻¹, 2.0 km/s, 41 ps, 2.7%; branch 2 at q = (1/5, 0, 0), ×2, 15 cm⁻¹, 2.0 km/s, 26 ps, 2.5%. The modes nearest Γ also stand for the longer waves that the mesh misses, so their shares, and those of the lowest frequencies, depend on the mesh. The four-phonon rates are sampled at random, so the lifetime and share of a mode that is scattered mostly that way can be far off.", "It would be 14% higher without four-phonon scattering, the same with one isotope of each element, and the same by relaxation times, which treat every collision as resisting the flow. Tunnelling between modes gives 33% of it, or 0.26 W/(m K), which is left out of the shares of the heat above. Our own correction for the longest sound waves, which phono3py's mesh samples poorly, gives 11% of the conductivity. In grains of 100 nm, whose walls scatter every phonon, it is 0.70 W/(m K), or 89% as much. That includes 0.26 W/(m K) of tunnelling, which was calculated again with the walls' scattering added to the modes' widths. Of the heat in those grains, tunnelling aside, half is carried below 36 cm⁻¹ and nine tenths below 135, and the lowest three branches carry 53%. With tunnelling, the conductivity within such a grain is 0.63 W/(m K) along a, 0.99 along b and 0.48 along c. Tunnelling isn't calculated again for the mean values without four-phonon scattering and with one isotope of each element, but is held at 0.26 W/(m K).", "By the fitted force constants, the lowest optical mode at Γ is 36 cm⁻¹, moving the atoms mostly along b, with 90% of its kinetic energy on Bi; and the lowest mode of the waves that double the cell, at q = (0, 0, 1/2), is 27 cm⁻¹, moving the atoms mostly along b, with 74% of its kinetic energy on Bi and 12% on S. Under 40 cm⁻¹ the fit can be off by tens of cm⁻¹, and can hide a weak instability. A mode can be low because its atoms are heavy, so these shares needn't show which atom is held most loosely.", "At 600 K its phonons are strongly damped. Heat then also shifts their frequencies, which is left out, and can change the value by a third or more.", "A separate calculation of its harmonic spectrum, by frozen waves, found no imaginary mode at its own wavevectors.", "The remaining notes are on the crystal's structure and ground state.", "The ground state's band edges weren't searched for again with spin–orbit coupling, so its gap with that may be too wide."]}, "run_times": {"this_property": ["Drawing of randomly displaced supercells: 3 s on 4 vCPUs (AMD EPYC).", "r²SCAN single point, 24 runs (spin-polarised): from 21 s (160 atoms, 1 k-point) to 82 s (200 atoms, 2 k-points) on 16 vCPUs, summing to 18 min.", "r²SCAN single point, 9 runs (1 k-point, spin-polarised): from 40 s to 2.3 min (both of those: 120 atoms) on 4 vCPUs (Intel Xeon), summing to 12 min.", "r²SCAN single point, 7 runs (spin-polarised): from 4 s (160 atoms, 1 k-point) to 6 s (200 atoms, 2 k-points) on one H100 GPU, summing to 31 s.", "PBEsol+U single point, 2 runs (40 atoms, spin-polarised): 42 s (12 k-points) and 1.7 min (54 k-points) on 4 vCPUs (Intel Xeon).", "PBEsol+U relaxation (40 atoms, 12 k-points, spin-polarised, 9 steps): 24 s on 16 vCPUs (AMD EPYC).", "PBEsol+U single point with band energies (40 atoms, 54 k-points, bands at 56 k-points, spin-polarised): 72 s on 16 vCPUs (AMD EPYC).", "PBEsol+U single point with band energies (40 atoms, 54 k-points, bands at 33 k-points, spin-polarised): 2.9 min on 4 vCPUs (Intel Xeon Platinum 8488C).", "PBEsol+U DFPT permittivity and Born charges with their ground state (40 atoms, 24 k-points, further k-points of its own for the field's response, spin-polarised): 3.6 min on 16 vCPUs (AMD EPYC).", "phono3py and FourPhonon, phonon Boltzmann transport with three-phonon scattering and randomly sampled four-phonon processes, after a fit of force constants to given forces (20 atoms, 325 three-phonon q-points): 3.3 min on 16 vCPUs (AMD EPYC).", "Together these used 8.3 vCPU-hours and 31 s of an H100."]}}